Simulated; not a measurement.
{"formula": "Ca2SbS", "space_group": "R-3m", "property": "orbital make-up of the electronic states", "method": {"name": "r²SCAN+rVV10, with Löwdin's projections of the states", "program": "our DFT code", "known_error": "In our tests on 61 crystals, our DFT code and VASP agreed within 0.05 eV on a centre and 1 point on a share nine times in ten, but another choice of orbitals often changes a share by 10 to 60% of itself, and typically moves a centre by 0.1 eV, or by 0.3 for an early metal's d and 0.7 for a metal's p."}, "notes": ["Our DFT code projects the states on free atoms' orbitals, made orthogonal by Löwdin's method, and our own script averages over energy, so counts and shares are approximate.", "A shell's centre is the mean energy of the middle 80% of its filled states, over all its element's atoms, and its marks are the means around their 10% and 90% points. Its count includes its share of the bonds, so a formally empty shell has one too.", "Energies are from the Fermi level, and states are counted down to −17 eV. A shell may have gaps between its marks, so its centre is a mean and needn't be a level. Weight in a distant band can pull a mark far out, and the centre too.", "Densities of states are of both spins, and are converged to about 5%, except beside narrow peaks and in dips. Those at the Fermi level are averaged over about 0.1 eV, so beside a steep edge they take in its tail.", "The rest of the states lies in shells that aren't named, such as most elements' outer s, or in no orbital, as between the atoms. Most metals' empty p shells aren't projected on, so their neighbours' counts and shares take in part of that weight.", "The empty d shell of Ca is projected on for the shares, and not for the counts.", "The d shell of Ca is wide enough to take in part of the neighbours' states, so its weight at the Fermi level can be too high.", "These states are calculated without spin–orbit coupling, which would split Sb 5p."], "values": {"filled_shells": {"Sb 5s": {"electrons_per_atom": 1.8, "centre_eV": -8.72, "lower_mark_eV": -9.4, "upper_mark_eV": -7.5}, "Sb 5p": {"electrons_per_atom": 4.4, "centre_eV": -1.74, "lower_mark_eV": -3.1, "upper_mark_eV": -0.4}, "S 3p": {"electrons_per_atom": 5.4, "centre_eV": -3.63, "lower_mark_eV": -4.4, "upper_mark_eV": -2.8}}, "states_at_the_fermi_level_per_eV_per_atom": 0.37, "mean_states_per_eV_per_atom_in_ranges_from_the_fermi_level": {"−1.5 to 0 eV": 0.25, "−0.3 to 0 eV": 0.31, "0 to 0.3 eV": 0.32, "0 to 1.5 eV": 0.21}, "shares_at_the_fermi_level_percent": {"Sb 5p": 76, "Ca 3d": 21, "S 3p": 1, "the rest": 2}, "states_at_the_fermi_level_per_eV_per_atom_of_its_element": {"Ca 3d": 0.15, "Sb 5s": 0.006, "Sb 5p": 1.13, "S 3p": 0.009}}, "structure": {"cell": {"a": 4.027, "c": 22.821}, "sites": [["Ca", "6c", 0, 0, 0.2378], ["Sb", "3a", 0, 0, 0], ["S", "3b", 0, 0, 0.5]], "relaxed_in": "r²SCAN+rVV10", "starting_structure": "a calculated one from the Alexandria database"}, "ground_state": {"method": "r²SCAN+rVV10", "program": "our DFT code", "energy_above_hull_meV_per_atom": 108, "magnetic_order": "none"}, "notes_on_the_results": {"notes": ["Within 1.5 eV of the Fermi level the density of states, per eV and atom and averaged over about 0.1 eV, is highest (0.77) at the lower end of that range. Within 1.5 eV of the Fermi level it is lowest (0.16) at +1.25 eV."]}, "run_times": {"this_property": ["Our DFT code, r²SCAN+rVV10 single point with density of states, 2 runs (4 atoms, 10×10×10 k-mesh, 19×19×19 k-mesh for the density of states): 14 to 33 s each on 16 vCPUs.", "Of these, the runs added for the analysis of the shells (methods run: r²SCAN+rVV10) used 8.8 vCPU-minutes.", "Of these, the runs added for the analysis of the Fermi level (methods run: r²SCAN+rVV10) used 3.7 vCPU-minutes.", "A calculation may also rest on runs that weren't added for it."]}}